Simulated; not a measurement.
{"formula": "Mg2ZnTe3", "space_group": "Cc", "property": "point defect", "of": {"defect": "Li on Mg's site", "site": ["Mg", "4a", 0, 0.0841, 0]}, "method": {"name": "HSE06 supercell at one k-point, with the atoms held where r²SCAN+rVV10 left them after a search in PBEsol, and corrected for its size", "program": "VASP 6.6.1, with our DFT code for the band gap and the permittivities, and pydefect 0.10.1 for the correction", "known_error": "Only two deep acceptors' levels were checked, which were 0.06 and 0.13 eV deeper than measured; it binds localised holes less deeply than our study in r²SCAN, by up to 2 eV in the widest gaps."}, "notes": ["Only the nearest neighbours are listed, so longer bonds may be left out.", "The remaining notes are on the crystal's structure and ground state.", "The gap in r²SCAN+rVV10 is typically 20 to 30% too narrow, by our tests.", "With spin–orbit coupling a gap in r²SCAN+rVV10 is usually too narrow, so it needn't be nearer the real one than the gap without."], "caution": "Some of these results are doubtful; see the notes after them.", "values": {"host_band_gap_eV": 2.93, "stable_charges": [0, -1], "further_charges_may_be_stable": true, "transition_levels": [{"charges": "0/-1", "above_valence_band_eV": null, "below_conduction_band_eV": null}]}, "structure": {"cell": {"a": 7.737, "b": 13.444, "c": 7.714, "beta": 109.17}, "sites": [["Mg", "4a", 0, 0.0841, 0], ["Mg", "4a", 0.0006, 0.253, 0.5006], ["Zn", "4a", 0.0012, 0.4199, 0.0014], ["Te", "4a", 0.3633, 0.4159, 0.1189], ["Te", "4a", 0.3799, 0.2421, 0.6199], ["Te", "4a", 0.3824, 0.077, 0.1364]], "relaxed_in": "r²SCAN+rVV10", "starting_structure": "a calculated one from the Alexandria database"}, "ground_state": {"method": "r²SCAN+rVV10", "program": "our DFT code", "energy_above_hull_meV_per_atom": 14, "magnetic_order": "none"}, "notes_on_the_results": {"notes": ["Charges from +1 to −1 were calculated, in a supercell of 48 atoms whose images lie 11.8 Å apart. There, at one mean-value k-point, away from Γ, VASP relaxed ten defect structures with PBEsol, and then, with r²SCAN+rVV10, the best at each charge that the defect held. A relaxation stops, often at its first step in the second functional, once it is predicted to gain under 4 meV more in the first or 8 meV in the second, and that gain is counted. One that runs out of steps may have up to 50 meV left. The size correction (after Kumagai and Oba) uses a static permittivity of 8.2. Of two sites it is on the one that is lowest at a charge of −1, by 0.01 eV in PBEsol. Its other charges were started only there, and on another site its levels may differ.", "VASP then ran HSE06 on two of the defect's structures and on the perfect cell, with the atoms held. Those are the states that were stable in r²SCAN or might become so, and the hybrid hasn't tested any other charge. The valence-band top is the perfect cell's highest level, moved by r²SCAN's step from its k-point to the true top, and the gap of 2.9 eV is HSE06's by our DFT code. These values leave out spin–orbit coupling, which narrows the ground state's gap by 0.25 eV.", "As the Fermi level rises through the gap, the defect's charge goes from 0 to −1. (0/−1) isn't settled: at a charge of 0, the study in r²SCAN, with self-interaction taken out, traps its hole, and the hybrid binds it less than that study does, and by under 0.6 eV if at all, on a structure from that study. It isn't known whether the defect can turn positive.", "Counting from the valence-band top, the study from r²SCAN+rVV10's energies, in the same gap, has (0/−1) at 0.52 eV. That study's energy at a charge of 0 isn't plain r²SCAN's, whose self-interaction tends to spread a carrier. The trapped hole's energy is taken from its orbital, as calculated in the same structure without that carrier.", "At a charge of −1, it has 4 Te at 2.71 Å, where Mg had 4 Te at 2.78 Å.", "With self-interaction taken out, the study in r²SCAN traps a hole 0.52 eV from the valence-band top, at a charge of 0. Methods can differ by half an eV or more on such a carrier, even on one structure.", "These further numbers aren't settled. A state at a charge of 0 isn't counted, since a carrier is bound less than in r²SCAN with its self-interaction taken out. If it is counted, then by HSE06's own states, at 0 and −1, (0/−1) lies 0.22 eV above the valence-band top. The energy of so spread a hole depends on the cell. At its one k-point, the perfect crystal's highest filled level lies 0.07 eV below the valence-band top, and the hole gains up to 0.09 eV by exchange with itself.", "No starting structure put a second hole into the first one's distortion, so a state with two may lie lower than any here, which would deepen its level or add one.", "HSE06 often makes so wide a gap too narrow, by a few tenths of an eV or, in the widest, by over 2 eV, so levels may lie further from one edge or both than is given, and one just inside the true gap may be missed."]}, "run_times": {"this_property": ["Our DFT code, r²SCAN single point, 2 runs (12 atoms): 28 s (3×3×3 k-mesh) and 40 s (5×5×5 k-mesh) on 4 vCPUs.", "Our DFT code, r²SCAN single point with band energies, 3 runs (12 atoms): from 17 s (4×4×4 k-mesh, bands at 4 k-points) to 2.6 min (3×3×3 k-mesh, bands at 80 k-points) on 4 vCPUs, summing to 3.2 min.", "Our DFT code, HSE06 single point with band energies (12 atoms, 3×3×3 k-mesh, bands at 3 k-points): 75 s on 16 vCPUs (AMD EPYC).", "Our DFT code, r²SCAN DFPT Γ-point phonons, permittivity and Born charges with their ground state (12 atoms, 36 k-points, further k-points of its own for the field's response): 8.8 min on 4 vCPUs (Intel Xeon Platinum 8259CL).", "pydefect, finite-size charge corrections, 17 runs: 2 to 4 s each on 4 vCPUs (AMD EPYC), summing to 45 s.", "Its runs, timed or not, include those on the perfect crystal, and the semilocal search for the defect's structures."]}}